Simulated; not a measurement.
{"formula": "CeYO2S", "space_group": "P3m1", "property": "relaxed structure and formation energy", "method": {"name": "r²SCAN", "program": "dft", "known_error": "On oxides and halides in our tests, it missed measured formation enthalpies by 0.07 eV per atom and volumes by 1% on average. Its competing phases and elements may have used any of our builds. Put on one zero, their energies agreed within 0.13 meV per atom in nine of ten, but about one magnetic run in fifty ended in another state."}, "notes": ["A learned potential took the relaxation's first steps, and DFT finished it. No distortion of lower symmetry was looked for, except any that an order of spins or orbitals brings, so the crystal may be unstable against one.", "The hull is built from a list of measured and predicted phases of these elements, in the same method. Most of those were relaxed by a learned potential and then loosely by DFT, which in a few left the potential's cell as it was.", "In our tests the cohesive energies of 22 transition metals missed by 0.4 eV per atom on average, and a compound carries its elements' errors in proportion.", "A label such as O1 counts that element's sites, in the structure's order.", "Our list of phases has no other structure of this formula, so none was compared.", "r²SCAN leaves the 4f electron of trivalent Ce at the Fermi level, which can make an insulator a metal. A partly filled 4f shell has several states in r²SCAN, and a calculation can end in one that is up to 0.1 eV per atom above the lowest.", "Beside the open 4f shell of trivalent Ce, Eu or Yb, the gap in r²SCAN usually opens at the 4f levels, and was 4 to 8 times too narrow in our tests on five oxides.", "r²SCAN can choose the wrong magnetic order, or give one to a crystal that really has none.", "The moment on Ce is the spin alone, without the orbital moment, which opposes the spin and is usually larger."], "caution": "Some of these results are doubtful; see the notes after them.", "structure": {"cell": {"a": 3.897, "c": 6.74}, "sites": [["Ce", "1a", 0, 0, 0], ["Y", "1b", "1/3", "2/3", 0.4357], ["O", "1a", 0, 0, 0.3562], ["O", "1b", "1/3", "2/3", 0.0993], ["S", "1c", "2/3", "1/3", 0.7093]], "relaxed_in": "r²SCAN", "before_relaxation": {"source": "a calculated one from the Open Quantum Materials Database", "space_group": "P3m1", "cell": {"a": 3.927, "c": 6.75}, "sites": [["Ce", "1a", 0, 0, 0], ["Y", "1b", "1/3", "2/3", 0.4399], ["O", "1a", 0, 0, 0.362], ["O", "1b", "1/3", "2/3", 0.1034], ["S", "1c", "2/3", "1/3", 0.7101]]}}, "values": {"formation_energy_eV_per_atom": -3.429, "energy_above_hull_meV_per_atom": 22, "cohesive_energy_eV_per_atom": 6.78, "band_gap_eV": 0.47, "gap_is_direct": false, "least_direct_gap_eV": 0.49, "density_g_per_cm3": 5.49, "volume_Å3_per_atom": 17.73, "magnetic_order": "ferromagnetic", "kind_of_order_is_decided_in_this_method": false, "net_moment_μB_per_formula_unit": 1.0, "dimensions_of_bonding": 3, "is_polar": true, "nearest_neighbours_Å": {"Y–O": 2.27, "Ce–O": 2.35, "Y–S": 2.91}, "neighbours": {"Ce": "4 O (3 at 2.35 and 1 at 2.40 Å) and 3 S at 2.98 Å", "Y": "4 O (1 at 2.27 and 3 at 2.31 Å) and 3 S at 2.91 Å", "O1": "3 Y at 2.31 Å and 1 Ce at 2.40 Å", "O2": "1 Y at 2.27 Å and 3 Ce at 2.35 Å", "S": "3 Y at 2.91 Å and 3 Ce at 2.98 Å"}, "shortest_distances_of_other_pairs_Å": {"Ce–Y": 3.7, "Ce–Ce": 3.9, "Y–Y": 3.9}, "lowest_mixture_of_other_formulas": [{"formula": "Ce2O2S", "space_group": "P-3m1", "share_of_atoms": 0.5, "formation_energy_eV_per_atom": -3.386, "structure_is_from": "the Materials Project"}, {"formula": "Y2O2S", "space_group": "P-3m1", "share_of_atoms": 0.5, "formation_energy_eV_per_atom": -3.516, "structure_is_from": "the Materials Project"}], "energy_above_that_mixture_meV_per_atom": 22}, "notes_on_the_results": {"notes": ["Through its 4 O and 3 S, Ce shares edges with 6 Ce and 6 Y, and corners with 3 Y. Through its 4 O and 3 S, Y shares edges with 6 Ce and 6 Y, and corners with 3 Ce.", "The formation energy is relative to fcc Ce, hcp Y (ferromagnetic in r²SCAN, unlike the real metal; the moments lower that metal by about 40 meV per Y atom), O₂ molecules and orthorhombic S₈.", "The magnetic order is undecided, since the lowest states are too close to rank with confidence.", "The gap depends on the order: in r²SCAN and on the same k-points, another state, with opposed spins and no net moment, has a gap that is 0.07 eV wider.", "The band gap is indirect, from H to K. Both edges of the gap belong to the majority spin. The least direct gap within one spin lies at K."]}, "run_times": {"relaxation_and_ground_state": ["The learned potential PET-MAD, first guess at the structure, which DFT may not use (5 atoms): 9 s on 4 vCPUs (AMD EPYC).", "r²SCAN single point, 9 runs (spin-polarised): from 33 s (10 atoms, 98 k-points, light settings) to 5.2 min (10 atoms, 96 k-points, light settings) on 4 vCPUs (Intel Xeon), summing to 15 min.", "r²SCAN single point, 4 runs (spin-polarised): from 2.0 min (10 atoms, 288 k-points) to 9.1 min (20 atoms, 144 k-points) on 16 vCPUs (Intel Xeon), summing to 16 min.", "r²SCAN relaxation (5 atoms, 243 k-points, spin-polarised, 7 steps): 2.8 min on 4 vCPUs (Intel Xeon).", "r²SCAN relaxation (10 atoms, 120 k-points, spin-polarised, 4 steps): 65 s on 16 vCPUs (Intel Xeon).", "r²SCAN single point (5 atoms, 196 k-points, light settings): 5 s on 4 vCPUs (Intel Xeon).", "r²SCAN single point with band energies, 2 runs (5 atoms, 576 k-points, spin-polarised): 1.9 min (bands at 10 k-points) and 2.3 min (bands at 163 k-points) on 4 vCPUs (Intel Xeon).", "Together these used 6.1 vCPU-hours."]}}